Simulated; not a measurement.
{"formula": "CaCu2GaF8", "space_group": "C2/m", "property": "relaxed structure and formation energy", "method": {"name": "r²SCAN", "program": "dft", "known_error": "On oxides and halides in our tests, it missed measured formation enthalpies by 0.07 eV per atom and volumes by 1% on average. Its competing phases and elements may have used any of our builds. Put on one zero, their energies agreed within 0.13 meV per atom in nine of ten, but about one magnetic run in fifty ended in another state."}, "notes": ["A learned potential took the relaxation's first steps, and DFT finished it. No distortion of lower symmetry was looked for, except any that an order of spins or orbitals brings, so the crystal may be unstable against one.", "The hull is built from a list of measured and predicted phases of these elements, in the same method. Most of those were relaxed by a learned potential and then loosely by DFT, which in a few left the potential's cell as it was.", "In our tests the cohesive energies of 22 transition metals missed by 0.4 eV per atom on average, and a compound carries its elements' errors in proportion.", "The states at the Fermi level are averaged over about 0.1 eV.", "A label such as F1 counts that element's sites, in the structure's order.", "The formation energy is relative to fcc Ca, fcc Cu, α-Ga and F₂ molecules.", "Our list of phases has no other structure of this formula, so none was compared.", "Without a U, r²SCAN can turn an insulating oxide or halide with moments into a metal.", "r²SCAN can give a metal moments that are too large, or that the real one lacks, and can choose the wrong order."], "caution": "Some of these results are doubtful; see the notes after them.", "values": {"formation_energy_eV_per_atom": -2.643, "energy_above_hull_meV_per_atom": 83, "cohesive_energy_eV_per_atom": 4.29, "band_gap_eV": 0.0, "states_at_fermi_level_per_eV_per_atom": 0.54, "unenhanced_sommerfeld_coefficient_mJ_per_K2_per_mol_of_atoms": 1.28, "density_g_per_cm3": 4.22, "volume_Å3_per_atom": 12.76, "magnetic_order": "ferromagnetic", "kind_of_order_is_decided_in_this_method": false, "net_moment_μB_per_formula_unit": 1.0, "dimensions_of_bonding": 3, "is_polar": false, "nearest_neighbours_Å": {"Ga–F": 1.89, "Cu–F": 1.95, "Ca–F": 2.19}, "neighbours": {"Ca": "6 F (2 at 2.19 and 4 at 2.30 Å) [CaF₆ octahedron, angles 68 to 112°]", "Cu": "6 F at 1.95 to 2.51 Å [CuF₆ octahedron, uneven bonds, angles 74 to 104°]", "Ga": "6 F (2 at 1.89 and 4 at 1.91 Å) [GaF₆ octahedron, angles 85 to 95°]", "F1": "1 Ga at 1.89 Å and 2 Cu at 1.97 and 2.51 Å", "F2": "2 Cu at 1.95 and 2.30 Å and 1 Ca at 2.19 Å", "F3": "1 Ga at 1.91 Å, 1 Cu at 2.09 Å and 1 Ca at 2.30 Å"}, "shortest_distances_of_other_pairs_Å": {"Cu–Cu": 3.25, "Ca–Ga": 3.32, "Cu–Ga": 3.56, "Ca–Cu": 3.77}, "lowest_mixture_of_other_formulas": [{"formula": "CaCuF4", "space_group": "I4/mcm", "share_of_atoms": 0.5, "formation_energy_eV_per_atom": -3.06, "structure_is_from": "the Materials Project"}, {"formula": "GaF3", "space_group": "R-3c", "share_of_atoms": 0.333, "formation_energy_eV_per_atom": -2.903, "structure_is_from": "the Materials Project"}, {"formula": "CuF2", "space_group": "P2_1/c", "share_of_atoms": 0.125, "formation_energy_eV_per_atom": -1.833, "structure_is_from": "the Materials Project"}, {"formula": "Cu", "share_of_atoms": 0.042}], "energy_above_that_mixture_meV_per_atom": 83}, "structure": {"cell": {"a": 6.893, "b": 6.727, "c": 6.633, "beta": 95.32}, "sites": [["Ca", "2a", 0, 0, 0], ["Cu", "4i", 0.4836, 0, 0.7425], ["Ga", "2c", 0, 0, 0.5], ["F", "4i", 0.2755, 0, 0.518], ["F", "4i", 0.3186, 0, 0.0277], ["F", "8j", 0.0042, 0.1909, 0.7129]], "relaxed_in": "r²SCAN", "before_relaxation": {"source": "a calculated one from the Alexandria database", "space_group": "C2/m", "cell": {"a": 7.014, "b": 6.847, "c": 6.731, "beta": 95.92}, "sites": [["Ca", "2a", 0, 0, 0], ["Cu", "4i", 0.4835, 0, 0.7439], ["Ga", "2c", 0, 0, 0.5], ["F", "4i", 0.2751, 0, 0.5216], ["F", "4i", 0.3173, 0, 0.0296], ["F", "8j", 0.0032, 0.1899, 0.7146]]}}, "notes_on_the_results": {"notes": ["Through its 6 F, Ca shares edges with 2 Ga, and corners with 8 Cu. Through its 6 F, Cu shares edges with 2 Cu, and corners with 4 Ca and 4 Ga. Through its 6 F, Ga shares edges with 2 Ca, and corners with 8 Cu.", "The magnetic order is undecided, since the lowest states are too close to rank with confidence.", "Its Fermi level lies about 0.2 eV above a gap of about 0.7 eV, with 1 electron between them for every 12 atoms, and about 0.1 eV below a gap of about 1.4 eV, with 1 hole between them for every 12 atoms."]}, "run_times": {"relaxation_and_ground_state": ["The learned potential PET-MAD, first guess at the structure, which DFT may not use (12 atoms): 12 s on 4 vCPUs (Intel Xeon).", "r²SCAN single point, 2 runs (12 atoms): 15 s (192 k-points, light settings) and 18 s (64 k-points, spin-polarised) on 4 vCPUs (AMD EPYC).", "r²SCAN single point, 20 runs (spin-polarised): from 8 s (24 atoms, 96 k-points, light settings) to 38 s (48 atoms, 48 k-points, light settings) on 16 vCPUs (AMD EPYC), summing to 5.7 min.", "r²SCAN relaxation, 2 runs (spin-polarised): 25 s (12 atoms, 256 k-points, 6 steps) and 70 s (24 atoms, 300 k-points, 5 steps) on 16 vCPUs (AMD EPYC).", "r²SCAN single point with band energies, 2 runs (12 atoms, 600 k-points, spin-polarised): 21 s (bands at 28 k-points) and 32 s (bands at 411 k-points) on 16 vCPUs (AMD EPYC).", "Together these used 2.2 vCPU-hours."]}}